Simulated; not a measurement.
{"formula": "BaMo2TeO9", "space_group": "P2_1", "property": "lattice thermal conductivity", "of": {"temperature_K": 300}, "method": {"name": "the phonons' Boltzmann equation with three-phonon, four-phonon and isotope scattering, and wave-like tunnelling between branches, on forces from r²SCAN", "program": "The DFT code, phono3py 4.13 and FourPhonon 1.3, with our own scripts for the force constants", "known_error": "In our test of r²SCAN near 300 K on 44 crystals that are bonded in three dimensions, it lay typically 13% above single crystals' measured values and 50% above polycrystals', and one in ten was off by a factor of 2."}, "notes": ["The conductivity is a mean over directions, for the perfect lattice as it is at 0 K, whether or not that survives to this temperature.", "The force constants were fitted to the forces in 142 randomly displaced supercells, with Born charges found by perturbation theory with r²SCAN.", "The strongest bonds set the cubic forces' share, which says little of a loosely held atom.", "The carriers' medians are weighted by the heat that each mode carries, and that of the free path needn't be the product of the other two. These medians follow whichever modes still carry the heat, so more scattering can raise them.", "Branches are counted from the lowest at each wavevector.", "The phonons' mesh has 175 wavevectors, and a listed mode's share of the heat is that of all its equivalent wavevectors together. The modes nearest Γ also stand for the longer waves that the mesh misses, so their shares, and those of the lowest frequencies, depend on the mesh.", "Tunnelling between branches is in the conductivity, and is left out of the shares of the heat and of the medians.", "An element's sites are numbered in the order in which the structure lists them.", "Wavevectors q are in the reciprocal axes of the conventional cell.", "The values leave out spin–orbit coupling.", "The remaining notes are on the crystal's structure and ground state.", "In a wide-gap oxide of Ti, V, Nb, Ta, Mo or W, the gap in r²SCAN is typically 0 to 15% below the measured edge of absorption, by our tests."], "values": {"conductivity_W_per_m_K": 1.0, "conductivity_by_axis_W_per_m_K": {"a": 1.1, "b": 1.1, "c": 0.87}, "isotopically_pure_conductivity_W_per_m_K": 1.0, "conductivity_in_100_nm_grains_W_per_m_K": 0.93, "conductivity_by_axis_within_one_100_nm_grain_W_per_m_K": {"a": 1.0, "b": 1.0, "c": 0.76}, "frequency_below_which_heat_is_carried_in_100_nm_grains_cm-1": {"50%": 44, "90%": 334}, "percent_of_heat_by_the_lowest_three_branches_in_100_nm_grains": 57, "lattice_thermal_diffusivity_mm2_per_s": 0.46, "isochoric_heat_capacity_MJ_per_m3_K": 2.2, "heat_carriers": {"median_free_path_nm": 7.4, "median_speed_km_per_s": 1.9, "median_lifetime_ps": 3.5, "percent_of_heat_capacity_that_carries_half_the_heat": 0.72}, "frequency_below_which_heat_is_carried_cm-1": {"50%": 40, "90%": 283}, "percent_of_heat_by_frequency_cm-1": {"0 to 50": 59, "50 to 100": 20, "100 to 150": 5, "150 to 200": 2, "200 to 250": 2, "250 to 300": 1, "300 to 350": 2, "350 to 400": 2, "400 to 450": 1, "over 450": 5}, "percent_of_heat_by_branch": {"1": 18, "2": 27, "3": 17, "4": 2, "5": 4, "6": 2, "7 to 78": 29}, "modes_that_carry_the_most_heat": [{"branch": 3, "at": "q = (0, 0, 1/5)", "equivalent_wavevectors": 2, "frequency_cm-1": 33, "speed_km_per_s": 4.0, "lifetime_ps": 10, "percent_of_heat": 5.2}, {"branch": 2, "at": "q = (0, 1/5, 0)", "equivalent_wavevectors": 2, "frequency_cm-1": 22, "speed_km_per_s": 2.4, "lifetime_ps": 18, "percent_of_heat": 4.0}, {"branch": 3, "at": "q = (1/7, 0, 0)", "equivalent_wavevectors": 2, "frequency_cm-1": 32, "speed_km_per_s": 3.4, "lifetime_ps": 9.5, "percent_of_heat": 4.0}, {"branch": 2, "at": "q = (0, 0, 1/5)", "equivalent_wavevectors": 2, "frequency_cm-1": 19, "speed_km_per_s": 2.5, "lifetime_ps": 20, "percent_of_heat": 3.8}, {"branch": 2, "at": "q = (1/7, 1/5, 0)", "equivalent_wavevectors": 4, "frequency_cm-1": 30, "speed_km_per_s": 2.3, "lifetime_ps": 7.6, "percent_of_heat": 2.5}, {"branch": 2, "at": "q = (0, 1/5, 1/5)", "equivalent_wavevectors": 4, "frequency_cm-1": 28, "speed_km_per_s": 2.2, "lifetime_ps": 8.4, "percent_of_heat": 2.5}, {"branch": 2, "at": "q = (1/7, 0, 1/5)", "equivalent_wavevectors": 2, "frequency_cm-1": 26, "speed_km_per_s": 2.3, "lifetime_ps": 16, "percent_of_heat": 2.5}, {"branch": 2, "at": "q = (1/7, 0, 0)", "equivalent_wavevectors": 2, "frequency_cm-1": 21, "speed_km_per_s": 2.3, "lifetime_ps": 12, "percent_of_heat": 2.4}], "heat_capacity_weighted_anharmonic_linewidth_percent_of_frequency": 3.8, "cubic_forces_at_classical_thermal_displacements_percent_of_harmonic": 14, "four_phonon_percent_of_heat_carrying_phonons_scattering": 15, "tunnelling_percent_of_conductivity": 35}, "structure": {"cell": {"a": 5.566, "b": 7.488, "c": 8.852, "beta": 90.74}, "sites": [["Ba", "2a", 0.2221, 0, 0.4333], ["Mo", "2a", 0.2759, 0.5273, 0.2719], ["Mo", "2a", 0.2893, 0.7065, 0.8254], ["Te", "2a", 0.1168, 0.2682, 0.9227], ["O", "2a", 0.0029, 0.1492, 0.6947], ["O", "2a", 0.0393, 0.4864, 0.8312], ["O", "2a", 0.0484, 0.3492, 0.1289], ["O", "2a", 0.2103, 0.6868, 0.0578], ["O", "2a", 0.211, 0.7237, 0.6343], ["O", "2a", 0.2737, 0.3727, 0.4183], ["O", "2a", 0.4716, 0.9081, 0.8566], ["O", "2a", 0.4844, 0.0495, 0.171], ["O", "2a", 0.4823, 0.6845, 0.3363]], "relaxed_in": "r²SCAN", "starting_structure": "a measured one from the Crystallography Open Database"}, "ground_state": {"method": "r²SCAN", "program": "dft", "energy_above_hull_meV_per_atom": 4, "magnetic_order": "none"}, "notes_on_the_results": {"notes": ["The conductivity would be 12% higher without four-phonon scattering, and unchanged in the relaxation-time approximation.", "Our own correction for the longest sound waves, which phono3py's mesh samples poorly, gives 12% of the conductivity.", "The grains' walls are taken to scatter every phonon. The conductivity in grains includes 0.36 W/(m K) of tunnelling, which was calculated again with the walls' scattering added to the modes' widths. The values by axis within one grain include tunnelling.", "Tunnelling isn't calculated again for the mean values without four-phonon scattering and with one isotope of each element, but is held at 0.36 W/(m K).", "By the fitted force constants, the lowest optical mode at Γ is 46 cm⁻¹, moving the atoms mostly along a, with 58% of its kinetic energy on Ba, 18% on O, 13% on Mo (11% on Mo2) and 11% on Te; and the lowest mode of the waves that double the cell, at q = (0, 0, 1/2), is 33 cm⁻¹, moving the atoms mostly along a, with 30% of its kinetic energy on Mo (22% on Mo2), 30% on O, 25% on Te and 15% on Ba. Under 40 cm⁻¹ the fit can be off by tens of cm⁻¹, and can hide a weak instability. A mode can be low because its atoms are heavy, so these shares needn't show which atom is held most loosely.", "A separate calculation of its harmonic spectrum, by frozen waves, found no imaginary mode at its own wavevectors."]}, "run_times": {"this_property": ["Drawing of randomly displaced supercells: 5 s on 4 vCPUs (Intel Xeon).", "r²SCAN single point, 146 runs: from 6 s (104 atoms, 2 k-points) to 67 s (130 atoms, 6 k-points) on 16 vCPUs, summing to 56 min.", "r²SCAN DFPT permittivity and Born charges with their ground state (26 atoms, 24 k-points, further k-points of its own for the field's response): 35 s on 16 vCPUs (Intel Xeon).", "phono3py and FourPhonon, phonon Boltzmann transport with three-phonon scattering and randomly sampled four-phonon processes, after a fit of force constants to given forces (26 atoms, 175 three-phonon q-points): 22 min on 16 vCPUs (AMD EPYC).", "Together these used 21 vCPU-hours."]}}